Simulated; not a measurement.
{"formula": "SrZr5N7", "space_group": "Cmcm", "property": "orbital make-up of the electronic states", "method": {"name": "r²SCAN, with Löwdin's projections of the states", "program": "our DFT code", "known_error": "In our tests on 61 crystals, our DFT code and VASP agreed within 0.05 eV on a centre and 1 point on a share nine times in ten, but another choice of orbitals often changes a share by 10 to 60% of itself, and typically moves a centre by 0.1 eV, or by 0.3 for an early metal's d and 0.7 for a metal's p."}, "notes": ["Our DFT code projects the states on free atoms' orbitals, made orthogonal by Löwdin's method, and our own script averages over energy, so counts and shares are approximate.", "A shell's centre is the mean energy of the middle 80% of its filled states, over all its element's atoms, and its marks are the means around their 10% and 90% points. Its count includes its share of the bonds, so a formally empty shell has one too.", "What a shell has below the lowest energy that is counted, as in the 2s bands of N, O and F, is left out, so its count can be short.", "Energies are from the Fermi level, and states are counted down to −12 eV. A shell may have gaps between its marks, so its centre is a mean and needn't be a level. Weight in a distant band can pull a mark far out, and the centre too.", "Densities of states are of both spins, and are converged to about 5%, except beside narrow peaks and in dips. Those at the Fermi level are averaged over about 0.1 eV, so beside a steep edge they take in its tail.", "The rest of the states lies in shells that aren't named, such as most elements' outer s, or in no orbital, as between the atoms. Most metals' empty p shells aren't projected on, so their neighbours' counts and shares take in part of that weight.", "The empty d shell of Sr is projected on for the shares, and not for the counts.", "The d shell of Sr is wide enough to take in part of the neighbours' states, so its weight at the Fermi level can be too high."], "values": {"filled_shells": {"Zr 4d": {"electrons_per_atom": 2.2, "centre_eV": -4.53, "lower_mark_eV": -6.1, "upper_mark_eV": -2.2}, "N 2p": {"electrons_per_atom": 4.2, "centre_eV": -4.12, "lower_mark_eV": -5.8, "upper_mark_eV": -2.5}}, "states_at_the_fermi_level_per_eV_per_atom": 0.13, "mean_states_per_eV_per_atom_in_ranges_from_the_fermi_level": {"−1.5 to 0 eV": 0.049, "−0.3 to 0 eV": 0.088, "0 to 0.3 eV": 0.12, "0 to 1.5 eV": 0.26}, "shares_at_the_fermi_level_percent": {"Zr 4d": 78, "N 2p": 17, "Sr 4d": 2, "the rest": 3}, "states_at_the_fermi_level_per_eV_per_atom_of_its_element": {"Sr 4d": 0.031, "Zr 4d": 0.26, "N 2p": 0.041}}, "structure": {"cell": {"a": 3.229, "b": 10.808, "c": 19.725}, "sites": [["Sr", "4c", 0, 0.2183, 0.25], ["Zr", "4a", 0, 0, 0], ["Zr", "8f", 0, 0.2615, 0.5767], ["Zr", "8f", 0, 0.4725, 0.1548], ["N", "4c", 0, 0.5403, 0.25], ["N", "8f", 0, 0.0948, 0.102], ["N", "8f", 0, 0.1615, 0.6642], ["N", "8f", 0, 0.3644, 0.0328]], "relaxed_in": "r²SCAN", "starting_structure": "a calculated one from the Alexandria database"}, "ground_state": {"method": "r²SCAN", "program": "our DFT code", "energy_above_hull_meV_per_atom": 0, "magnetic_order": "none"}, "notes_on_the_results": {"notes": ["Within 1.5 eV of the Fermi level the density of states, per eV and atom and averaged over about 0.1 eV, is highest (0.41) at the upper end of that range. Within 1.5 eV of the Fermi level it is lowest (0.027) at the lower end of that range."]}, "run_times": {"this_property": ["Our DFT code, r²SCAN single point with density of states, 2 runs (26 atoms, 363 k-points, 1,764-point k-mesh for the density of states): 89 s to 1.8 min each on 16 vCPUs (AMD EPYC).", "Of these, the runs added for the analysis of the shells (methods run: r²SCAN) used 29 vCPU-minutes.", "Of these, the runs added for the analysis of the Fermi level (methods run: r²SCAN) used 24 vCPU-minutes.", "A calculation may also rest on runs that weren't added for it."]}}